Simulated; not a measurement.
{"formula": "YSc2P3", "space_group": "P-3m1", "property": "optical response and colour of a metal", "method": {"name": "r²SCAN", "program": "dft", "known_error": "In our tests on 21 metals, its reflectance near 633 nm missed the measured one by 4 percentage points in the median, but by 19 to 28 in copper, TiN and AuAl₂, and in an earlier test by 38 in VN."}, "notes": ["The spectrum is that of independent particles, without local fields or spin–orbit coupling. The free electrons' damping isn't calculated, but taken as 0.1 eV. The transitions between bands are smeared by 0.1 eV, and their lifetimes, which would smooth peaks and dips, are left out.", "A reflectance is a flat surface's at normal incidence, and the colour is that of its mirror reflection in daylight. They and ε are means over polarisations. The film is free-standing and has that mean ε, and the sunlight is AM1.5G. The sphere is far smaller than the wavelength, and a value for a range is a mean over photon energy.", "The lowest plasmon is taken as the first energy at which ε₁ rises through zero with an ε₂ under 2, or under 5 if that zero is sharp. The strongest peak of energy loss can lie far higher."], "values": {"unscreened_plasma_energy_of_free_electrons_eV": 2.42, "polarisation_of_plasmon_and_onset": "none, as they are those of the mean ε", "lowest_plasmon_eV": 0.6, "interband_onset_eV": null, "width_of_clear_window_above_plasmon_eV": 0.27, "reflectance_percent": {"450 nm": 38, "550 nm": 39, "633 nm": 40, "650 nm": 40}, "permittivity_at_633_nm": {"ε1": 8.2, "ε2": 12}, "interband_ε2": {"0.5 eV": 1.7, "0.75 eV": 0.32, "1 eV": 4.9, "1.25 eV": 15, "1.5 eV": 15, "2 eV": 12, "3 eV": 11, "5 eV": 8.8}, "colour_CIELAB": {"L*": 69, "a*": 0, "b*": 1, "C*": 1}, "sunlight_absorbed_by_an_opaque_piece_percent": 60, "daylight_through_a_10_nm_film_percent": 35, "width_of_hyperbolic_range_eV": 0.0, "absorption_of_a_small_sphere_in_water_um2_per_um3": {"400 to 700 nm": 13, "700 to 1350 nm": 4.1}, "mean_interband_ε2_from_800_to_2500_nm": 7.3}, "structure": {"cell": {"a": 3.851, "c": 9.416}, "sites": [["Y", "1a", 0, 0, 0], ["Sc", "2d", "1/3", "2/3", 0.3396], ["P", "1b", 0, 0, 0.5], ["P", "2d", "1/3", "2/3", 0.8198]], "relaxed_in": "r²SCAN", "starting_structure": "a calculated one from the Open Quantum Materials Database"}, "ground_state": {"method": "r²SCAN", "program": "dft", "energy_above_hull_meV_per_atom": 19, "magnetic_order": "none"}, "notes_on_the_results": {"notes": ["With the transitions between bands, the lowest plasmon lies at 0.60 eV, where the mean ε₁ rises through zero and ε₂, with the free electrons' part, is 3.5. With such a loss a zero counts only if its width is under a fifth of its energy, and this one's width is 0.11 eV, which depends on the assumed damping. By axis, the lowest plasmons are: 0.59 eV across c and 0.60 eV along c.", "Up to 8 eV, the mean ε₂ of the transitions between bands has a local peak of 16 at 1.4 eV. It is already over 1 at 0.3 eV, the lowest energy that is looked at, so no onset is given. But it falls under 1 higher up. Counting only energies below 5 eV, it stays there longest from 0.58 eV, and that stretch ends at 0.86 eV. It stays under 1 from the plasmon up to 0.86 eV, which is a clear window of 0.27 eV.", "Between 0.5 and 5 eV, a small sphere of it in water absorbs with its most prominent peak at 0.56 eV, where its cross-section for each volume is 13 μm² per μm³ and ε is −2.3 + 4.1i for the polarisation that absorbs most. By 5 eV that cross-section has risen further, to 49. The sphere's plasmon needs ε₁ near −3.5 and a small ε₂.", "From 5.49 eV to 6.45 eV, ε₁ is negative for one polarisation and positive for another, and that is the widest of several such stretches. But to count as hyperbolic it has to be larger in size than ε₂ in both, and no such range is 0.05 eV wide. Within that stretch it comes nearest at 5.72 eV, where ε is −0.49 + 7.0i across c and 0.81 + 6.7i along c."]}, "run_times": {"this_property": ["r²SCAN single point with independent-particle optics (6 atoms, 605 k-points, 76 bands, k·p interpolation between the k-points): 39 s on 4 vCPUs (AMD EPYC)."]}}